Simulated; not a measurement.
{"material": "amorphous Ga₀.₉Hf₀.₁O₁.₃₃N₀.₁₅ on Ge", "family": "amorphous insulators on silicon, germanium and other cubic channels", "design": {"channel": "Ge", "host": "Ga", "guest": "Hf", "share": 0.1, "nitrogen": 0.1}, "what": "one periodic stack of amorphous Ga₀.₉Hf₀.₁O₁.₃₃N₀.₁₅ and Ge(001), with two interfaces", "formula": "Ga54Hf6Ge88N10O94", "method": "A stack is periodic, with two abrupt interfaces on Ge(001), and has no native oxide, interlayer, hydrogen or fixed charge. The insulator has just enough extra anions to take the electrons of the faces' cut bonds. The insulator was melted and quenched between the faces by the learned potential PET-MAD, with every mass set to 25 u, under restraints that keep the channel whole, its back bonds free of anions, the anions apart and the film unpolarised. Then r²SCAN relaxed it for up to about eight steps at one k-point, with the channel's inner planes held, and lined up the two sides by the potentials at their atoms. The insulator's edges are medians over 6 cells of the glass alone, which PET-MAD quenched and r²SCAN relaxed. They are from PBE0 with 1/ε∞ of exact exchange, in one snapshot of PET-MAD's zero-point and 300 K vibrations. The channel's edges are HSE06's at r²SCAN's lattice, with the valence edge raised as spin–orbit coupling raises r²SCAN's. The code is our DFT code, but for the channel's lattice and spin–orbit shift and the glass's ε∞, which are VASP's.", "check_against_measurements": {"summary": "This method failed its check, against internal photoemission from one group on 12 channels and photoemission from seven groups on silicon. Between channels, a change in the insulator's conduction edge over the channel's valence edge was 0.68 eV off (root mean square), where 0.5 was allowed and predicting no change gives 0.70. A change of insulator was 0.69 eV off for electrons, against 0.64, and 0.87 for holes, against 0.92. Without silica, both were about twice as far off as predicting no change. Against internal photoemission, the conduction edges of insulators other than silica lay 0.5 eV too low on silicon, on average, and 0.5 eV too high on germanium. Barriers for holes were 0.7 eV too high on average, and Al₂O₃'s and HfO₂'s on silicon 0.9 to 2.3 eV too high. Nine of the alloy channels weren't compared, SiGe among them. The channel's gap, which the barrier for electrons subtracts, is unchecked, as are the density, the permittivity and the bonds.", "properties": {}}, "caveats": ["The potential feels no long-range field, and it sets where the ions near the interface end up, and so the interface's dipole. Melting eight pairs again in r²SCAN moved their mean barriers by up to 0.7 eV, and the standard errors leave that out.", "A stack has a gap if r²SCAN gives it over 0.3 eV at its one k-point. The others are averaged in, and the mean is unsound if they are the majority.", "By our own rule, a cell is partly crystallised if its cations' strongest Bragg peak is over half a perfect crystal's. Glassy ones have 0.15 to 0.4 of it, and some lie between.", "The hybrid's gaps of these glasses can miss those of real films by about 2 eV either way. Silica's is 9.9 eV against a measured 8.9 (Afanas'ev and Stesmans, 2000)."], "this_stack": {"electron_barrier_ev": 0.6, "hole_barrier_ev": 3.128, "r2scan_gap_at_one_k_point_ev": 0.894}, "mean_of_all_stacks": {"electron_barrier_ev": 0.589, "hole_barrier_ev": 3.138, "percent_with_a_gap": 100.0}, "partly_crystallised": false, "strongest_bragg_peak_of_the_cations": 0.168, "mean_atom_of_the_channel_faces": {"bonds_to_insulator_anions": 2.0, "bonds_to_insulator_cations": 0.062, "bonds_along_the_face": 0.0, "share_with_under_four_bonds": 0.0}, "largest_force_left_ev_angstrom": 0.147, "quench_ps": 13.8, "structure_from_learned_potential": {"lattice_angstrom": [[11.361, 0.0, 0.0], [0.0, 11.361, 0.0], [0.0, 0.0, 33.638]], "sites_fractional": [["Ge", 0.0027, 0.9812, 0.4273], ["Ge", 0.2803, 0.2685, 0.4215], ["Ge", 0.0109, 0.4891, 0.4225], ["Ge", 0.2889, 0.7573, 0.4212], ["Ge", 0.501, 0.9643, 0.4257], ["Ge", 0.7998, 0.2706, 0.4268], ["Ge", 0.4855, 0.4799, 0.4081], ["Ge", 0.7828, 0.7703, 0.4218], ["Ge", 0.1361, 0.3688, 0.3789], ["Ge", 0.3876, 0.1137, 0.3849], ["Ge", 0.1358, 0.8713, 0.3832], ["Ge", 0.3783, 0.6274, 0.3718], ["Ge", 0.6424, 0.3608, 0.3813], ["Ge", 0.8924, 0.1212, 0.3833], ["Ge", 0.6386, 0.872, 0.3793], ["Ge", 0.8925, 0.6305, 0.3808], ["Ge", 0.0026, 0.25, 0.3381], ["Ge", 0.2537, 0.0016, 0.3404], ["Ge", 0.0098, 0.7551, 0.3381], ["Ge", 0.2474, 0.5003, 0.3357], ["Ge", 0.5035, 0.245, 0.3399], ["Ge", 0.7556, 0.0071, 0.3393], ["Ge", 0.5087, 0.7558, 0.336], ["Ge", 0.7564, 0.5028, 0.34], ["Ge", 0.125, 0.125, 0.2955], ["Ge", 0.375, 0.375, 0.2955], ["Ge", 0.125, 0.625, 0.2955], ["Ge", 0.375, 0.875, 0.2955], ["Ge", 0.625, 0.125, 0.2955], ["Ge", 0.875, 0.375, 0.2955], ["Ge", 0.625, 0.625, 0.2955], ["Ge", 0.875, 0.875, 0.2955], ["Ge", 0.0, 0.0, 0.2533], ["Ge", 0.25, 0.25, 0.2533], ["Ge", 0.0, 0.5, 0.2533], ["Ge", 0.25, 0.75, 0.2533], ["Ge", 0.5, 0.0, 0.2533], ["Ge", 0.75, 0.25, 0.2533], ["Ge", 0.5, 0.5, 0.2533], ["Ge", 0.75, 0.75, 0.2533], ["Ge", 0.125, 0.375, 0.2111], ["Ge", 0.375, 0.125, 0.2111], ["Ge", 0.125, 0.875, 0.2111], ["Ge", 0.375, 0.625, 0.2111], ["Ge", 0.625, 0.375, 0.2111], ["Ge", 0.875, 0.125, 0.2111], ["Ge", 0.625, 0.875, 0.2111], ["Ge", 0.875, 0.625, 0.2111], ["Ge", 0.0, 0.25, 0.1689], ["Ge", 0.25, 0.0, 0.1689], ["Ge", 0.0, 0.75, 0.1689], ["Ge", 0.25, 0.5, 0.1689], ["Ge", 0.5, 0.25, 0.1689], ["Ge", 0.75, 0.0, 0.1689], ["Ge", 0.5, 0.75, 0.1689], ["Ge", 0.75, 0.5, 0.1689], ["Ge", 0.125, 0.125, 0.1267], ["Ge", 0.375, 0.375, 0.1267], ["Ge", 0.125, 0.625, 0.1267], ["Ge", 0.375, 0.875, 0.1267], ["Ge", 0.625, 0.125, 0.1267], ["Ge", 0.875, 0.375, 0.1267], ["Ge", 0.625, 0.625, 0.1267], ["Ge", 0.875, 0.875, 0.1267], ["Ge", 0.9945, 0.9995, 0.0844], ["Ge", 0.2516, 0.2498, 0.0821], ["Ge", 0.9984, 0.4968, 0.0823], ["Ge", 0.2511, 0.7496, 0.0859], ["Ge", 0.4954, 0.0014, 0.0813], ["Ge", 0.743, 0.2597, 0.0832], ["Ge", 0.5042, 0.4959, 0.0813], ["Ge", 0.7487, 0.7548, 0.0825], ["Ge", 0.1182, 0.3643, 0.0392], ["Ge", 0.3716, 0.1263, 0.0358], ["Ge", 0.1239, 0.8704, 0.0453], ["Ge", 0.3697, 0.6229, 0.044], ["Ge", 0.6314, 0.3789, 0.033], ["Ge", 0.8606, 0.1252, 0.0448], ["Ge", 0.6216, 0.8777, 0.0383], ["Ge", 0.8801, 0.6332, 0.0403], ["Ge", 0.002, 0.2116, 0.9998], ["Ge", 0.2141, 0.0095, 0.9998], ["Ge", 0.0315, 0.7292, 0.9972], ["Ge", 0.2299, 0.5152, 0.0022], ["Ge", 0.5225, 0.2268, 0.9908], ["Ge", 0.7347, 0.0211, 0.9968], ["Ge", 0.4965, 0.7387, 0.999], ["Ge", 0.7485, 0.5405, 0.9914], ["Ga", 0.7685, 0.0844, 0.7214], ["Ga", 0.3703, 0.2389, 0.72], ["Ga", 0.1312, 0.1533, 0.4977], ["Ga", 0.2341, 0.8654, 0.7459], ["O", 0.3321, 0.4636, 0.5131], ["O", 0.0614, 0.9503, 0.6327], ["Ga", 0.9286, 0.403, 0.6643], ["O", 0.8182, 0.5646, 0.9451], ["O", 0.5657, 0.0176, 0.4698], ["O", 0.3357, 0.9986, 0.7428], ["O", 0.1276, 0.1603, 0.6866], ["O", 0.8778, 0.4011, 0.5528], ["Ga", 0.0768, 0.8049, 0.6127], ["Ga", 0.8137, 0.6443, 0.6221], ["O", 0.3994, 0.1758, 0.5729], ["O", 0.699, 0.7187, 0.894], ["Hf", 0.03, 0.3527, 0.5836], ["O", 0.869, 0.4167, 0.4269], ["O", 0.3821, 0.3962, 0.8012], ["O", 0.5919, 0.4835, 0.8165], ["Ga", 0.0624, 0.9253, 0.5226], ["O", 0.9571, 0.6925, 0.6018], ["N", 0.8198, 0.5198, 0.6589], ["O", 0.2417, 0.9078, 0.9618], ["Ga", 0.7793, 0.1736, 0.6347], ["Ga", 0.5562, 0.2021, 0.5765], ["Ga", 0.3158, 0.0104, 0.8006], ["Ga", 0.7203, 0.4602, 0.5562], ["O", 0.4974, 0.734, 0.8331], ["Ga", 0.7568, 0.0185, 0.826], ["Ga", 0.815, 0.5073, 0.786], ["N", 0.6859, 0.8388, 0.5429], ["O", 0.7147, 0.8614, 0.8165], ["Ga", 0.6283, 0.6307, 0.847], ["O", 0.367, 0.5937, 0.6728], ["O", 0.6067, 0.6547, 0.6912], ["Ga", 0.0543, 0.9982, 0.6834], ["O", 0.7932, 0.0212, 0.6239], ["Hf", 0.2614, 0.0898, 0.5884], ["O", 0.9032, 0.2799, 0.6254], ["O", 0.7651, 0.6342, 0.817], ["Ga", 0.5675, 0.7257, 0.5662], ["O", 0.0821, 0.4167, 0.6401], ["O", 0.1706, 0.0475, 0.5403], ["O", 0.7057, 0.4713, 0.7439], ["Ga", 0.3291, 0.7443, 0.8398], ["Ga", 0.6412, 0.6054, 0.4858], ["N", 0.7213, 0.736, 0.4686], ["O", 0.3971, 0.8557, 0.4414], ["O", 0.456, 0.5696, 0.7516], ["O", 0.5425, 0.5525, 0.889], ["O", 0.9113, 0.6499, 0.5159], ["Ga", 0.0553, 0.0502, 0.8538], ["Ga", 0.5824, 0.2495, 0.6817], ["O", 0.41, 0.9812, 0.8944], ["N", 0.083, 0.8983, 0.7282], ["O", 0.2269, 0.2115, 0.9311], ["Ga", 0.4075, 0.8347, 0.6246], ["Ga", 0.075, 0.1891, 0.9208], ["O", 0.942, 0.589, 0.7639], ["O", 0.9288, 0.0606, 0.7133], ["Ga", 0.8788, 0.4059, 0.4944], ["O", 0.0018, 0.3685, 0.7143], ["O", 0.6418, 0.0848, 0.5538], ["N", 0.9912, 0.7833, 0.9455], ["N", 0.1298, 0.519, 0.5618], ["O", 0.6652, 0.0687, 0.8639], ["O", 0.5818, 0.3646, 0.5593], ["Ga", 0.8495, 0.704, 0.9177], ["Ga", 0.5544, 0.4419, 0.7645], ["O", 0.6226, 0.2172, 0.6261], ["Ga", 0.6874, 0.5132, 0.6903], ["O", 0.264, 0.6681, 0.4641], ["O", 0.5129, 0.3061, 0.7362], ["N", 0.0718, 0.0707, 0.9835], ["O", 0.1413, 0.3835, 0.8184], ["Hf", 0.4753, 0.4163, 0.8566], ["O", 0.7287, 0.4755, 0.5003], ["O", 0.5386, 0.8257, 0.7453], ["Ga", 0.559, 0.8501, 0.7991], ["O", 0.1381, 0.0145, 0.808], ["O", 0.5255, 0.2635, 0.8654], ["Ga", 0.3484, 0.8669, 0.9249], ["Ga", 0.9733, 0.7524, 0.7348], ["O", 0.4663, 0.8423, 0.6769], ["Ga", 0.0816, 0.2338, 0.7334], ["O", 0.4701, 0.2792, 0.9455], ["Ga", 0.854, 0.7703, 0.8249], ["O", 0.5151, 0.5687, 0.4508], ["O", 0.0574, 0.6451, 0.7008], ["O", 0.1563, 0.2257, 0.6051], ["O", 0.0406, 0.2117, 0.8643], ["Ga", 0.2606, 0.6014, 0.5939], ["O", 0.296, 0.7349, 0.724], ["O", 0.3336, 0.1509, 0.8279], ["O", 0.9649, 0.2636, 0.9519], ["O", 0.697, 0.6, 0.5832], ["O", 0.0904, 0.2873, 0.5305], ["Hf", 0.9791, 0.0012, 0.7732], ["O", 0.8888, 0.8776, 0.4384], ["O", 0.7454, 0.7895, 0.6334], ["Ga", 0.4787, 0.9726, 0.7133], ["Ga", 0.9932, 0.3017, 0.8217], ["O", 0.5484, 0.8623, 0.5997], ["O", 0.3671, 0.4667, 0.6001], ["O", 0.8629, 0.3816, 0.8135], ["O", 0.2919, 0.845, 0.7992], ["Ga", 0.6268, 0.9726, 0.5166], ["O", 0.487, 0.993, 0.8101], ["O", 0.222, 0.2598, 0.4703], ["O", 0.8216, 0.9658, 0.9579], ["O", 0.3121, 0.4057, 0.8812], ["Ga", 0.0917, 0.7226, 0.9008], ["O", 0.4617, 0.1316, 0.6915], ["Ga", 0.1699, 0.4284, 0.5127], ["O", 0.115, 0.7968, 0.5563], ["Hf", 0.6853, 0.8153, 0.6887], ["O", 0.1354, 0.6232, 0.9804], ["Ga", 0.4159, 0.4538, 0.6537], ["O", 0.2468, 0.7805, 0.8864], ["O", 0.5661, 0.4134, 0.6683], ["O", 0.0918, 0.5677, 0.8896], ["O", 0.9164, 0.9989, 0.8327], ["O", 0.6285, 0.1186, 0.9753], ["O", 0.7949, 0.0619, 0.774], ["N", 0.4585, 0.7646, 0.9475], ["O", 0.2406, 0.2462, 0.7524], ["O", 0.9077, 0.913, 0.5288], ["N", 0.5166, 0.6119, 0.5269], ["Ga", 0.0256, 0.6504, 0.5519], ["Ga", 0.2662, 0.2808, 0.8068], ["Ga", 0.8224, 0.7861, 0.5126], ["O", 0.9367, 0.7488, 0.8719], ["Ga", 0.3906, 0.602, 0.4883], ["O", 0.0577, 0.0232, 0.9065], ["O", 0.8325, 0.2546, 0.4777], ["O", 0.6493, 0.9873, 0.7033], ["Ga", 0.5743, 0.6702, 0.9259], ["Ga", 0.0514, 0.5131, 0.7353], ["O", 0.0367, 0.4591, 0.4765], ["Hf", 0.4967, 0.0911, 0.8621], ["Ga", 0.3209, 0.3344, 0.9338], ["Ga", 0.1905, 0.4926, 0.8588], ["O", 0.8313, 0.7884, 0.7134], ["O", 0.2723, 0.5989, 0.8235], ["Ga", 0.708, 0.9192, 0.5945], ["O", 0.3223, 0.3281, 0.6735], ["O", 0.3811, 0.3846, 0.4305], ["O", 0.2109, 0.5034, 0.7358], ["O", 0.6159, 0.6305, 0.9797], ["Ga", 0.3155, 0.5315, 0.7753], ["N", 0.0779, 0.0173, 0.4724], ["O", 0.3903, 0.7055, 0.5901], ["O", 0.951, 0.8225, 0.7853], ["O", 0.3053, 0.9544, 0.6186], ["Ga", 0.4571, 0.6954, 0.7135], ["Ga", 0.4553, 0.4676, 0.553], ["O", 0.1883, 0.6968, 0.6332], ["Ga", 0.1755, 0.2877, 0.6551], ["O", 0.0107, 0.1911, 0.7789], ["Ga", 0.2152, 0.6438, 0.6869], ["Ga", 0.9829, 0.9571, 0.9508], ["O", 0.7427, 0.2164, 0.6905], ["O", 0.3118, 0.4685, 0.9621]]}, "structure_after_r2scan": {"lattice_angstrom": [[11.361, 0.0, 0.0], [0.0, 11.361, 0.0], [0.0, 0.0, 33.638]], "sites_fractional": [["Ge", 0.989, 0.9787, 0.4297], ["Ge", 0.2759, 0.2691, 0.4208], ["Ge", 0.0064, 0.4876, 0.4216], ["Ge", 0.2827, 0.7568, 0.4219], ["Ge", 0.4925, 0.9661, 0.4254], ["Ge", 0.7935, 0.2699, 0.4267], ["Ge", 0.4794, 0.4787, 0.4092], ["Ge", 0.7739, 0.7718, 0.4228], ["Ge", 0.133, 0.3688, 0.3785], ["Ge", 0.3832, 0.1146, 0.3846], ["Ge", 0.1288, 0.8725, 0.3856], ["Ge", 0.3754, 0.6271, 0.3729], ["Ge", 0.6378, 0.3635, 0.3822], ["Ge", 0.888, 0.1208, 0.384], ["Ge", 0.6337, 0.8736, 0.3798], ["Ge", 0.8883, 0.6334, 0.3824], ["Ge", 0.0003, 0.2478, 0.3378], ["Ge", 0.25, 0.9994, 0.3404], ["Ge", 0.0077, 0.7548, 0.3384], ["Ge", 0.2467, 0.5001, 0.3354], ["Ge", 0.5022, 0.2455, 0.3396], ["Ge", 0.7534, 0.0058, 0.3388], ["Ge", 0.5066, 0.7544, 0.3359], ["Ge", 0.7559, 0.5024, 0.3401], ["Ge", 0.125, 0.125, 0.2955], ["Ge", 0.375, 0.375, 0.2955], ["Ge", 0.125, 0.625, 0.2955], ["Ge", 0.375, 0.875, 0.2955], ["Ge", 0.625, 0.125, 0.2955], ["Ge", 0.875, 0.375, 0.2955], ["Ge", 0.625, 0.625, 0.2955], ["Ge", 0.875, 0.875, 0.2955], ["Ge", 0.0, 0.0, 0.2533], ["Ge", 0.25, 0.25, 0.2533], ["Ge", 0.0, 0.5, 0.2533], ["Ge", 0.25, 0.75, 0.2533], ["Ge", 0.5, 0.0, 0.2533], ["Ge", 0.75, 0.25, 0.2533], ["Ge", 0.5, 0.5, 0.2533], ["Ge", 0.75, 0.75, 0.2533], ["Ge", 0.125, 0.375, 0.2111], ["Ge", 0.375, 0.125, 0.2111], ["Ge", 0.125, 0.875, 0.2111], ["Ge", 0.375, 0.625, 0.2111], ["Ge", 0.625, 0.375, 0.2111], ["Ge", 0.875, 0.125, 0.2111], ["Ge", 0.625, 0.875, 0.2111], ["Ge", 0.875, 0.625, 0.2111], ["Ge", 0.0, 0.25, 0.1689], ["Ge", 0.25, 0.0, 0.1689], ["Ge", 0.0, 0.75, 0.1689], ["Ge", 0.25, 0.5, 0.1689], ["Ge", 0.5, 0.25, 0.1689], ["Ge", 0.75, 0.0, 0.1689], ["Ge", 0.5, 0.75, 0.1689], ["Ge", 0.75, 0.5, 0.1689], ["Ge", 0.125, 0.125, 0.1267], ["Ge", 0.375, 0.375, 0.1267], ["Ge", 0.125, 0.625, 0.1267], ["Ge", 0.375, 0.875, 0.1267], ["Ge", 0.625, 0.125, 0.1267], ["Ge", 0.875, 0.375, 0.1267], ["Ge", 0.625, 0.625, 0.1267], ["Ge", 0.875, 0.875, 0.1267], ["Ge", 0.993, 0.0005, 0.0852], ["Ge", 0.2495, 0.2516, 0.0828], ["Ge", 0.9971, 0.4977, 0.0828], ["Ge", 0.2489, 0.7507, 0.0869], ["Ge", 0.4942, 0.0022, 0.0825], ["Ge", 0.7397, 0.2617, 0.0837], ["Ge", 0.503, 0.4975, 0.082], ["Ge", 0.7473, 0.7558, 0.0834], ["Ge", 0.1159, 0.3655, 0.0395], ["Ge", 0.3674, 0.1251, 0.0375], ["Ge", 0.1205, 0.8705, 0.0462], ["Ge", 0.3678, 0.6251, 0.0453], ["Ge", 0.6252, 0.3796, 0.0323], ["Ge", 0.8592, 0.1273, 0.0465], ["Ge", 0.6196, 0.8786, 0.0396], ["Ge", 0.8782, 0.6352, 0.0413], ["Ge", 0.9987, 0.2128, 0.0015], ["Ge", 0.2092, 0.0091, 0.0017], ["Ge", 0.0277, 0.7309, 0.9979], ["Ge", 0.2289, 0.5178, 0.0044], ["Ge", 0.5127, 0.2253, 0.9926], ["Ge", 0.7306, 0.0244, 0.9995], ["Ge", 0.4925, 0.742, 0.0011], ["Ge", 0.7427, 0.5472, 0.9929], ["Ga", 0.7479, 0.0791, 0.7183], ["Ga", 0.3556, 0.2493, 0.7207], ["Ga", 0.118, 0.1576, 0.4973], ["Ga", 0.2155, 0.87, 0.7468], ["O", 0.3287, 0.4667, 0.5133], ["O", 0.0554, 0.9488, 0.6331], ["Ga", 0.9142, 0.4093, 0.6629], ["O", 0.8123, 0.5777, 0.9471], ["O", 0.5479, 0.0243, 0.4704], ["O", 0.3119, 0.007, 0.7437], ["O", 0.1072, 0.169, 0.6865], ["O", 0.8752, 0.4103, 0.5512], ["Ga", 0.0671, 0.8032, 0.6132], ["Ga", 0.8182, 0.6446, 0.6198], ["O", 0.3913, 0.1985, 0.5677], ["O", 0.6885, 0.7256, 0.8951], ["Hf", 0.024, 0.362, 0.5823], ["O", 0.8648, 0.4165, 0.429], ["O", 0.3627, 0.41, 0.8013], ["O", 0.5781, 0.4937, 0.816], ["Ga", 0.0431, 0.9373, 0.5273], ["O", 0.9668, 0.6753, 0.6016], ["N", 0.8083, 0.5297, 0.6593], ["O", 0.2319, 0.9114, 0.9622], ["Ga", 0.7634, 0.1848, 0.6338], ["Ga", 0.5489, 0.216, 0.5742], ["Ga", 0.2925, 0.0208, 0.8008], ["Ga", 0.7172, 0.4672, 0.5545], ["O", 0.4794, 0.7416, 0.8347], ["Ga", 0.733, 0.0303, 0.8238], ["Ga", 0.797, 0.5248, 0.7841], ["N", 0.6662, 0.8546, 0.5448], ["O", 0.6903, 0.8722, 0.8183], ["Ga", 0.6146, 0.6403, 0.8475], ["O", 0.3554, 0.6007, 0.6748], ["O", 0.594, 0.675, 0.689], ["Ga", 0.0369, 0.0033, 0.6829], ["O", 0.7874, 0.0323, 0.6245], ["Hf", 0.2606, 0.1057, 0.5855], ["O", 0.8884, 0.2893, 0.6241], ["O", 0.7509, 0.6471, 0.8177], ["Ga", 0.5677, 0.7289, 0.5692], ["O", 0.0693, 0.4228, 0.6395], ["O", 0.159, 0.0563, 0.5413], ["O", 0.6879, 0.4887, 0.7428], ["Ga", 0.3118, 0.7528, 0.8401], ["Ga", 0.6312, 0.6093, 0.486], ["N", 0.7021, 0.7452, 0.4694], ["O", 0.3889, 0.8579, 0.4416], ["O", 0.4422, 0.5829, 0.7521], ["O", 0.5325, 0.5596, 0.8896], ["O", 0.9067, 0.6748, 0.5136], ["Ga", 0.0268, 0.0573, 0.854], ["Ga", 0.5672, 0.2579, 0.6816], ["O", 0.4006, 0.9881, 0.8966], ["N", 0.065, 0.9051, 0.7284], ["O", 0.1981, 0.2348, 0.9285], ["Ga", 0.3991, 0.8369, 0.6243], ["Ga", 0.0481, 0.2056, 0.9183], ["O", 0.9203, 0.6044, 0.7595], ["O", 0.909, 0.062, 0.712], ["Ga", 0.8726, 0.4074, 0.4919], ["O", 0.9838, 0.3785, 0.7134], ["O", 0.6377, 0.1074, 0.5497], ["N", 0.9856, 0.7887, 0.9466], ["N", 0.1266, 0.527, 0.5596], ["O", 0.6447, 0.089, 0.8613], ["O", 0.5786, 0.3767, 0.56], ["Ga", 0.8405, 0.7147, 0.918], ["Ga", 0.5387, 0.4547, 0.7639], ["O", 0.6043, 0.2221, 0.6258], ["Ga", 0.6724, 0.5311, 0.6892], ["O", 0.2567, 0.6721, 0.4661], ["O", 0.4965, 0.3182, 0.737], ["N", 0.0666, 0.071, 0.9869], ["O", 0.1237, 0.3877, 0.821], ["Hf", 0.4575, 0.4303, 0.8559], ["O", 0.7258, 0.483, 0.4992], ["O", 0.5036, 0.8403, 0.7481], ["Ga", 0.5354, 0.8605, 0.8007], ["O", 0.1129, 0.0247, 0.8085], ["O", 0.4978, 0.277, 0.8677], ["Ga", 0.3418, 0.8706, 0.9264], ["Ga", 0.9452, 0.7635, 0.7302], ["O", 0.4222, 0.8514, 0.6792], ["Ga", 0.0648, 0.2458, 0.733], ["O", 0.4484, 0.2636, 0.9473], ["Ga", 0.8355, 0.787, 0.8254], ["O", 0.5063, 0.569, 0.4522], ["O", 0.0437, 0.6559, 0.698], ["O", 0.1497, 0.2333, 0.6051], ["O", 0.0008, 0.2187, 0.8636], ["Ga", 0.2532, 0.6118, 0.5915], ["O", 0.2751, 0.7322, 0.7289], ["O", 0.3111, 0.1608, 0.8287], ["O", 0.9459, 0.2636, 0.9551], ["O", 0.6991, 0.607, 0.5815], ["O", 0.0866, 0.2936, 0.5306], ["Hf", 0.9583, 0.0084, 0.7719], ["O", 0.8758, 0.8772, 0.4447], ["O", 0.7832, 0.8028, 0.6244], ["Ga", 0.4583, 0.9768, 0.7142], ["Ga", 0.9728, 0.3118, 0.82], ["O", 0.5609, 0.8164, 0.6172], ["O", 0.3611, 0.4803, 0.6005], ["O", 0.849, 0.4005, 0.8114], ["O", 0.2668, 0.8559, 0.8014], ["Ga", 0.6077, 0.9865, 0.5176], ["O", 0.4629, 0.0029, 0.8119], ["O", 0.2119, 0.2577, 0.469], ["O", 0.8171, 0.9663, 0.9609], ["O", 0.2985, 0.4253, 0.883], ["Ga", 0.0808, 0.7326, 0.9012], ["O", 0.4488, 0.1392, 0.6945], ["Ga", 0.1666, 0.4337, 0.5113], ["O", 0.1013, 0.8072, 0.5565], ["Hf", 0.6719, 0.8288, 0.6713], ["O", 0.1314, 0.6239, 0.9825], ["Ga", 0.4028, 0.4626, 0.6542], ["O", 0.237, 0.7862, 0.8881], ["O", 0.5535, 0.4233, 0.6687], ["O", 0.0751, 0.5783, 0.8895], ["O", 0.8917, 0.0002, 0.8317], ["O", 0.6219, 0.1194, 0.9784], ["O", 0.7727, 0.0679, 0.7717], ["N", 0.4526, 0.7709, 0.9498], ["O", 0.2239, 0.2549, 0.7524], ["O", 0.8857, 0.9191, 0.5427], ["N", 0.5126, 0.6179, 0.5285], ["Ga", 0.0218, 0.6566, 0.5487], ["Ga", 0.2502, 0.2921, 0.8062], ["Ga", 0.8028, 0.7981, 0.5114], ["O", 0.9236, 0.764, 0.8718], ["Ga", 0.385, 0.6079, 0.4894], ["O", 0.0372, 0.037, 0.9071], ["O", 0.8248, 0.2548, 0.4781], ["O", 0.6286, 0.9842, 0.6989], ["Ga", 0.5656, 0.6748, 0.9273], ["Ga", 0.032, 0.5261, 0.7325], ["O", 0.0329, 0.4656, 0.4762], ["Hf", 0.4752, 0.1033, 0.8631], ["Ga", 0.3099, 0.3408, 0.934], ["Ga", 0.1741, 0.5025, 0.8587], ["O", 0.8106, 0.8005, 0.7037], ["O", 0.2526, 0.6093, 0.8229], ["Ga", 0.7687, 0.9253, 0.5852], ["O", 0.309, 0.335, 0.6735], ["O", 0.375, 0.3848, 0.4323], ["O", 0.1898, 0.5065, 0.7367], ["O", 0.6082, 0.6343, 0.9814], ["Ga", 0.2976, 0.5478, 0.7737], ["N", 0.0447, 0.0225, 0.4779], ["O", 0.3753, 0.721, 0.5854], ["O", 0.9184, 0.8326, 0.7814], ["O", 0.3235, 0.9724, 0.6121], ["Ga", 0.4431, 0.7108, 0.7144], ["Ga", 0.4494, 0.4748, 0.5534], ["O", 0.1884, 0.7071, 0.6329], ["Ga", 0.1616, 0.2937, 0.6552], ["O", 0.99, 0.2012, 0.7776], ["Ga", 0.2035, 0.653, 0.6867], ["Ga", 0.9785, 0.963, 0.9527], ["O", 0.7252, 0.2178, 0.6898], ["O", 0.3154, 0.4694, 0.9654]]}, "definitions": "The barrier for holes is the channel's valence edge less the insulator's, and that for electrons is the insulator's conduction edge less the channel's. By our own rule, the glass's valence edge passes over one filled level for every 20 anions, which in oxides usually puts it 0.2 to 0.7 eV under the highest, and with nitrogen can put it further. Its conduction edge passes over up to as many empty levels that are spread over fewer than ten atoms.", "run_times": ["r²SCAN and HSE06 on the channel's crystal in our DFT code (8 atoms): 44 s on 16 vCPUs (Intel Xeon).", "melt, quench and vibrations of the glass with PET-MAD, 6 runs (124 atoms): 2,053 to 2,212 s each on 4 vCPUs (AMD EPYC).", "r²SCAN relaxation of the glass in our DFT code, 6 runs (124 atoms): 261 to 579 s each on 16 vCPUs (AMD EPYC, Intel Xeon).", "levels of the glass in our DFT code, once with HSE06 and twice with dielectric-dependent PBE0, 6 runs (124 atoms): 468 to 826 s each on 16 vCPUs (AMD EPYC, Intel Xeon).", "melt and quench of the insulator on the channel with PET-MAD, 10 runs (252 atoms): 632 to 1,482 s each on 16 vCPUs (AMD EPYC, Intel Xeon).", "r²SCAN relaxation of the stack in our DFT code, 10 runs (252 atoms): 307 to 1,088 s each on 16 vCPUs (AMD EPYC, Intel Xeon)."]}